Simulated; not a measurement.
{"formula": "YAg3Co4O12", "space_group": "Im-3", "property": "effective masses", "method": {"name": "r²SCAN+U without spin–orbit coupling or phonons, as the bare bands' conductivity masses, averaged over each edge's carriers at 300 K", "program": "The DFT code and BoltzTraP2 26.3.1"}, "notes": ["The distance to the next band is the least at one k-point, among the states within 0.1 eV of the edge.", "Coordinates of k are in the reciprocal axes of the conventional cell.", "The remaining notes are on the crystal's structure and ground state.", "In a compound of low-spin Fe, Co or Ni without moments, the gap in r²SCAN+U can be too wide as well as too narrow."], "caution": "Some of these results are doubtful; see the notes after them.", "values": {"electron_mass_mₑ": 2.3, "electron_density_of_states_mass_mₑ": 5.5, "effective_density_of_conduction_states_at_300_K_per_cm3": 3.2e+20, "conduction_bottom_at": "Γ", "distance_to_the_next_conduction_band_eV": 0.0, "hole_mass_mₑ": 11, "hole_density_of_states_mass_mₑ": 20, "effective_density_of_valence_states_at_300_K_per_cm3": 2.3e+21, "valence_top_at": "Γ", "distance_to_the_next_valence_band_eV": 0.05}, "structure": {"cell": {"a": 7.279}, "sites": [["Ag", "6b", 0, 0.5, 0.5], ["Y", "2a", 0, 0, 0], ["Co", "8c", 0.25, 0.25, 0.25], ["O", "24g", 0, 0.1805, 0.2915]], "relaxed_in": "r²SCAN+U (U = 2.3 eV on Co)", "starting_structure": "a calculated one from the Open Quantum Materials Database"}, "ground_state": {"method": "r²SCAN+U", "program": "dft", "energy_above_hull_meV_per_atom": 35, "magnetic_order": "none"}, "notes_on_the_results": {"notes": ["Three bands meet at the conduction bottom, to within 5 meV.", "HSE06 puts the valence top near k = (0.25, 0.25, 0.17), so the holes' masses may differ from these.", "The gap of these bands, 1.35 eV, is well under HSE06's with spin–orbit coupling, 2.59, but HSE06 can overstate the gaps of such compounds, so either may be the nearer."], "on_the_method": {"known_error": "We have no test on bands as narrow as its holes', whose masses depend strongly on the functional and the U, and whose real carriers often hop as small polarons."}}, "run_times": {"this_property": ["r²SCAN+U single point with band energies, 5 runs (20 atoms, 192 k-points): from 9 s (bands at 51 k-points) to 31 s (bands at 257 k-points) on 16 vCPUs, summing to 96 s.", "r²SCAN+U single point with band energies, 2 runs (20 atoms, 192 k-points): 16 s (bands at 1 k-point) and 26 s (bands at 14 k-points) on 4 vCPUs (Intel Xeon).", "BoltzTraP2, band interpolation and Boltzmann transport (20 atoms, 12 bands, 570 irreducible k-points): 23 s on 4 vCPUs (Intel Xeon).", "Together these used 30 vCPU-minutes."]}}